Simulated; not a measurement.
{"formula": "Pb4(BO3)2(SO4)", "space_group": "P2_1/c", "property": "the gap and the moments in a hybrid functional", "method": {"name": "a hybrid functional, starting from the crystal as relaxed in r²SCAN", "program": "dft", "settings": {"hybrid": "r2SCANh"}, "run_in": "r²SCANh", "as_run": ["The DFT code calculated the crystal as relaxed in r²SCAN, with no atom moved, in r²SCANh, which has 10% exact exchange at every range, with the rest of exchange and correlation from r²SCAN."], "in_general": "Bands and any moments are made self-consistent in the hybrid from the ground state's magnetic order, with atoms held and without spin–orbit coupling. The less a crystal screens, the more exact exchange it needs. In our tests against 125 nonmagnetic solids' measured gaps, HSE06 was mostly nearer where PBE0 gave under 5 eV, which averaged 0.5 too wide. PBE0 was nearer above. Beyond 6.5 eV both fell short. The DFT code gives the levels and the moments, and our own scripts find the band edges among them.", "caveats": ["Spin–orbit coupling, which is left out, may narrow this gap. In our tests on 186 insulators with lead, pooled over methods from PBE and r²SCAN to hybrids and G₀W₀, it took 0.3 eV off the gap in the median, and up to 1.4."]}, "notes": ["The DFT code calculated the crystal as relaxed in r²SCAN, with no atom moved, in r²SCANh, which has 10% exact exchange at every range, with the rest of exchange and correlation from r²SCAN."], "values": {"band_gap_by_r²SCANh_in_eV": 4.17}, "structure": {"cell": {"a": 6.983, "b": 15.913, "c": 9.572, "beta": 109.64}, "sites": [["Pb", "4e", 0.0023, 0.1816, 0.4241], ["Pb", "4e", 0.138, 0.062, 0.7944], ["Pb", "4e", 0.35, 0.0682, 0.2014], ["Pb", "4e", 0.4535, 0.6718, 0.9118], ["B", "4e", 0.2044, 0.2447, 0.2267], ["B", "4e", 0.267, 0.5025, 1.0003], ["S", "4e", 0.289, 0.6326, 0.5109], ["O", "4e", 0.0594, 0.2015, 0.7439], ["O", "4e", 0.0925, 0.5961, 0.5051], ["O", "4e", 0.1819, 0.5095, 0.8475], ["O", "4e", 0.2316, 0.0676, 0.5736], ["O", "4e", 0.257, 0.2445, 0.1014], ["O", "4e", 0.2835, 0.1828, 0.3337], ["O", "4e", 0.2983, 0.7236, 0.5514], ["O", "4e", 0.3173, 0.624, 0.3649], ["O", "4e", 0.3904, 0.5667, 0.0764], ["O", "4e", 0.4569, 0.5898, 0.6287]], "relaxed_in": "r²SCAN", "starting_structure": "a measured one from the Crystallography Open Database"}, "notes_on_the_results": {"notes": ["Band gap (r²SCANh): 4.17 eV, indirect, from the zone-boundary point k = (0, 0.5, 0.5) to Γ. The least direct gap is 4.32 eV, at Γ. Spin–orbit coupling, which is left out, may narrow this gap. In our tests on 186 insulators with lead, pooled over methods from PBE and r²SCAN to hybrids and G₀W₀, it took 0.3 eV off the gap in the median, and up to 1.4. r²SCAN's own gap is 3.49 eV, and its least direct gap is 3.62 eV. Here k is in the reciprocal axes of the conventional cell."]}, "run_times": {"this_calculation": ["r²SCANh single point with band energies (68 atoms, 6 k-points, bands at 6 k-points): 1.9 min on 32 vCPUs (Intel Xeon)."]}}